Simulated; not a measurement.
{"formula": "Bi3Ni18AsS16", "space_group": "I4/mmm", "property": "optical response and colour of a metal", "method": {"name": "r²SCAN", "program": "dft", "known_error": "In our tests on 21 metals, its reflectance near 633 nm missed the measured one by 4 percentage points in the median, but by 19 to 28 in copper, TiN and AuAl₂, and in an earlier test by 38 in VN."}, "notes": ["The spectrum is that of independent particles, without local fields or spin–orbit coupling. The free electrons' damping isn't calculated, but taken as 0.1 eV. The transitions between bands are smeared by 0.1 eV, and their lifetimes, which would smooth peaks and dips, are left out.", "A reflectance is a flat surface's at normal incidence, and the colour is that of its mirror reflection in daylight. They and ε are means over polarisations. The film is free-standing and has that mean ε, and the sunlight is AM1.5G. The sphere is far smaller than the wavelength, and a value for a range is a mean over photon energy. The dip is the lowest clear local minimum from 390 to 750 nm, and its place is only rough.", "The lowest plasmon is taken as the first energy at which ε₁ rises through zero with an ε₂ under 2, or under 5 if that zero is sharp. The strongest peak of energy loss can lie far higher. Over 8 eV ε₁ often grazes zero, so the plasmon can be many eV wide, and another zero could have counted. Its energy hasn't been tested against measurement."], "values": {"unscreened_plasma_energy_of_free_electrons_eV": 1.77, "least_unscreened_plasma_energy_over_polarisations_eV": 1.53, "polarisation_of_plasmon_and_onset": "along c", "lowest_plasmon_eV": 21.02, "interband_onset_eV": null, "reflectance_percent": {"450 nm": 45, "550 nm": 55, "633 nm": 57, "650 nm": 56}, "permittivity_at_633_nm": {"ε1": -1.6, "ε2": 23}, "dip_in_reflectance": {"wavelength_nm": 700, "reflectance_percent": 53}, "interband_ε2": {"0.5 eV": 77, "0.75 eV": 51, "1 eV": 38, "1.25 eV": 30, "1.5 eV": 23, "2 eV": 23, "3 eV": 10, "5 eV": 7.4}, "plasmonic_quality_−ε1/ε2_at_633_nm": 0.07, "colour_CIELAB": {"L*": 79, "a*": 0, "b*": 9, "C*": 9}, "sunlight_absorbed_by_an_opaque_piece_percent": 44, "daylight_through_a_10_nm_film_percent": 27, "width_of_hyperbolic_range_eV": 0.0, "absorption_of_a_small_sphere_in_water_um2_per_um3": {"400 to 700 nm": 19, "700 to 1350 nm": 5.4}, "mean_interband_ε2_from_800_to_2500_nm": 41}, "structure": {"cell": {"a": 10.212, "c": 10.751}, "sites": [["Bi", "2a", 0, 0, 0], ["Bi", "4d", 0, 0.5, 0.25], ["Ni", "4c", 0, 0.5, 0], ["Ni", "16m", 0.1445, 0.1445, 0.3788], ["Ni", "16m", 0.1714, 0.1714, 0.1256], ["As", "2b", 0, 0, 0.5], ["S", "16l", 0.1632, 0.3479, 0], ["S", "16n", 0, 0.2269, 0.2412]], "relaxed_in": "r²SCAN", "starting_structure": "a measured one from the Crystallography Open Database"}, "ground_state": {"method": "r²SCAN", "program": "dft", "energy_above_hull_meV_per_atom": 17, "magnetic_order": "none"}, "notes_on_the_results": {"notes": ["The free electrons' plasma energy is 1.77 eV (1.5 across c and 2.2 along c). The plasmon is given for light polarised along c, where the crystal conducts best. That polarisation's ε₁ first rises through zero at 0.24 eV, but with an ε₂ of 138 that is too damped to count as a plasmon. The lowest zero that is sharp, or has little loss, is the plasmon at 21.02 eV.", "For light polarised along c, the ε₂ of the transitions between bands is already over 1 at 0.3 eV, the lowest energy that is looked at, so no onset is given. A clear window, in which it stays under 1 just above the plasmon, is looked for only where the plasmon lies under 5 eV.", "At 633 nm, depending on the polarisation, it reflects 55% across c and 61% along c, a contrast of 5 points by the unrounded values.", "The absorption of a small sphere of it in water has no strong, clear peak between 0.5 and 5 eV, but rises to 55 μm² per μm³ by 5 eV. The sphere's plasmon needs ε₁ near −3.5 and a small ε₂.", "From 2.67 eV to 3.66 eV, ε₁ is negative for one polarisation and positive for another, and that is the widest of several such stretches. But to count as hyperbolic it has to be larger in size than ε₂ in both, and no such range is 0.05 eV wide. Within that stretch it comes nearest at 3.48 eV, where ε is 2.1 + 10i across c and −1.4 + 6.9i along c."]}, "run_times": {"this_property": ["r²SCAN single point with independent-particle optics (38 atoms, 5×5×5 k-mesh, 502 bands, k·p interpolation between the k-points): 3.6 min on 16 vCPUs (AMD EPYC)."]}}